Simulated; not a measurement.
{"formula": "KEuGeS4", "space_group": "P2_1", "property": "relaxed structure and ground state", "method": {"name": "optB88-vdW", "program": "VASP 6.6.1", "in_general": "The crystal is relaxed with density functional theory in VASP, a plane-wave PAW code, using optB88-vdW, a nonlocal van der Waals functional, with spin. DFT starts from a learned potential's guess (PET-MAD or PET-OMat) where that lies near the starting structure, and from the starting structure too where the guess goes far. A few collinear magnetic orders are tried wherever a moment survives, and the relaxation keeps the starting symmetry unless such an order lowers it. All this is at 0 K, for perfectly ordered crystals, without zero-point energy, spin–orbit coupling or a Hubbard U. VASP gives the energies, forces and stresses, and our own optimiser moves the atoms and the cell, with the stress corrected for the finite cutoff.", "caveats": ["The ground state's runs didn't search the filling of the open d or f shell, so a state of lower energy, perhaps with a gap, may have been missed."]}, "caution": "Some of these results are doubtful; see the notes after them.", "values": {"volume_Å3_per_atom": 25.75, "density_g_per_cm3": 3.61, "formation_energy_eV_per_atom": -1.231, "band_gap_eV": 0.0, "magnetic_order": "ferromagnetic", "net_spin_moment_μB_per_formula_unit": 6.05, "largest_atomic_spin_moment_μB": 6.4}, "structure": {"cell": {"a": 6.691, "b": 6.573, "c": 8.616, "beta": 107.94}, "sites": [["K", "2a", 0.2314, 0, 0.4357], ["Eu", "2a", 0.2669, 0.975, 0.9432], ["Ge", "2a", 0.2787, 0.514, 0.1856], ["S", "2a", 0.0768, 0.5629, 0.9276], ["S", "2a", 0.0826, 0.5189, 0.3497], ["S", "2a", 0.4729, 0.257, 0.7677], ["S", "2a", 0.4864, 0.2394, 0.2182]], "relaxed_in": "optB88-vdW", "starting_structure": "a measured one from the Crystallography Open Database", "before_relaxation": {"space_group": "P2_1", "cell": {"a": 6.51, "b": 6.649, "c": 8.603, "beta": 107.8}, "sites": [["K", "2a", 0.2329, 0, 0.4361], ["Eu", "2a", 0.2698, 0.9822, 0.9475], ["Ge", "2a", 0.2792, 0.5165, 0.1792], ["S", "2a", 0.0729, 0.5746, 0.927], ["S", "2a", 0.0792, 0.5187, 0.3411], ["S", "2a", 0.4741, 0.2554, 0.7753], ["S", "2a", 0.4843, 0.2459, 0.2084]]}}, "measured": ["Measured at 167 K: a = 6.510 Å, b = 6.649 Å, c = 8.603 Å and β = 107.80° (Evenson and Dorhout, Inorganic Chemistry, 2001; COD 4319635). The relaxed volume is 1.7% larger. In the measured cell, the relaxed fractional coordinates put every atom within 0.09 Å of its measured place."], "notes_on_the_results": {"notes": ["Relaxed KEuGeS₄: space group P2_1, 14 atoms in the primitive cell, 25.75 Å³ per atom, 3.61 g/cm³", "Neighbours: K has 8 S at 3.20 to 3.57 Å. Eu has 7 S at 2.88 to 2.98 Å. Ge has 4 S (1 at 2.21, 2 at 2.24 and 1 at 2.25 Å) [GeS₄ tetrahedron, angles 99 to 115°]. S1 has 1 Ge at 2.24 Å, 2 Eu at 2.90 and 2.98 Å and 1 K at 3.20 Å. S2 has 1 Ge at 2.21 Å, 1 Eu at 2.88 Å and 3 K (1 at 3.20, 1 at 3.33 and 1 at 3.57 Å). S3 and S4 have 1 Ge at 2.24 to 2.25 Å, 2 Eu at 2.91 to 2.98 Å and 2 K at 3.29 to 3.45 Å. The shortest Eu–Ge distance is 3.48 Å and K–Ge 3.85 Å.", "Formation energy: −1.231 eV per atom, from bcc K (space group Im-3m), bcc Eu (space group Im-3m, antiferromagnetic in optB88-vdW), Ge (space group Fd-3m) and orthorhombic S₈ (space group Fddd).", "Magnetism: undecided, since the lowest states are too close to rank with confidence. One has opposed spins and no net moment, and the results here are for another, which is ferromagnetic, with a net moment of 6.05 μB per formula unit (μ₀M = 0.391 T). The moments within atomic spheres, whose radii are about 0.4 of each atom's shortest bond and so grow with it, are Eu 6.40, S1 −0.06, S2 −0.05, S3 −0.10, S4 −0.09 μB.", "This is the lowest state found from 11 collinear starts. On the structure relaxed from parallel spins, rougher runs with fewer k-points give the states these energies in meV per Eu, by the share of Eu–Eu pairs that are opposed: parallel, 0; none at 4.43 Å, none at 5.16 Å and all at 8.07 Å, +2.9; 1/4 at 4.43 Å, 1/4 at 5.16 Å and 1/4 at 8.07 Å, +7.9; none at 4.43 Å, all at 5.16 Å and none at 8.07 Å, +11.7; all at 4.43 Å, none at 5.16 Å and all at 8.07 Å, +15.0. With the full k-points, and relaxed only where that promised a gain, the best other state lies 3.0 meV per Eu higher. The list leaves out further states, from +13.2 up.", "Band gap (optB88-vdW): none, as the valence and conduction bands overlap, by at least 0.19 eV. The density of states at the Fermi level, averaged over about 0.1 eV, is 0.87 per eV per atom. Its spin polarisation is 89%, in favour of the majority spin. It isn't a half-metal: the minority spin has a gap of 2.37 eV, but the Fermi level lies 0.06 eV below it. But optB88-vdW puts europium's filled 4f states too high, which often closes a gap, and makes what is said of the two spins unreliable. The electrons here nearly fill whole bands, so the real crystal may well be a semiconductor."], "on_the_method": {"caveats": ["The density of states at the Fermi level, averaged over about 0.1 eV, is 0.87 per eV per atom. Its spin polarisation is 89%, in favour of the majority spin. It isn't a half-metal: the minority spin has a gap of 2.37 eV, but the Fermi level lies 0.06 eV below it. But optB88-vdW puts europium's filled 4f states too high, which often closes a gap, and makes what is said of the two spins unreliable."]}}, "run_times": {"this_calculation": ["VASP, optB88-vdW single point, 10 runs (14 atoms, spin-polarised): from 2.6 min (72 k-points, light settings) to 13 min (192 k-points) on 16 vCPUs, summing to 53 min.", "VASP, optB88-vdW single point, 10 runs (spin-polarised): from 5.1 min (28 atoms, 40 k-points, light settings) to 64 min (56 atoms, 24 k-points, light settings) on 32 vCPUs, summing to 2.7 h.", "The learned potential PET-OMat, finite-difference Hessian to precondition DFT's relaxation, 2 runs: 8 s (14 atoms) and 44 s (56 atoms) on 4 vCPUs (AMD EPYC).", "VASP, optB88-vdW relaxation (14 atoms, 60 k-points, spin-polarised, 5 steps): 27 min on 16 vCPUs (AMD EPYC).", "VASP, optB88-vdW relaxation (56 atoms, 18 k-points, spin-polarised, 7 steps): 9.0 h on 32 vCPUs (AMD EPYC).", "VASP, optB88-vdW single point, unfinished (56 atoms, 48 k-points, spin-polarised): 10 h on 32 vCPUs (Intel Xeon).", "VASP, optB88-vdW single point with band energies (14 atoms, 192 k-points, bands at 180 k-points, spin-polarised): 30 min on 16 vCPUs (Intel Xeon).", "Together these used 725 vCPU-hours."]}}